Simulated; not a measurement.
{"series": "Guests making the same hops into vacancies of amorphous Ir₄₅Ta₅₅, in which only the guest changes", "guest": "Be", "host": "amorphous Ir₄₅Ta₅₅", "what": "One Be atom on a site of Ir or Ta, hopping into a vacancy of that site's element beside it. A real glass needn't diffuse by vacancies, which can close up, above all when it's warm.", "method": "Plane-wave PAW DFT in our DFT code, in neutral cells at the host's own lattice, with a Gaussian smearing of 0.1 eV and no vibrational terms. r²SCAN relaxed the atoms to about 0.025 eV/Å, and ran climbing-image elastic bands to 0.06, at the one k-point (¼, ¼, ¼) and without the program's default test that a top has only one unstable direction. Its energies are single points with a search for lower electronic states, on a shifted 2×2×2 mesh, with a smooth cutoff centred on 570 eV, and are extrapolated to no smearing. PBEsol and RPBE have the same structures, scaled to the host's volume in that functional, with no relaxation or search of their own, so a very low barrier can come out negative. They start from r²SCAN's state, or for a foreign guest from V to Ni afresh, with a moment on it.", "search": "The learned potential PET-MAD-S 1.6 tried 24 random vacancies, each with up to three of its nearest like atoms. 20 stayed open at both ends of a hop with a barrier, and each took its easiest such hop. r²SCAN ran 12 of them for the host's own atom, and these are among those that it confirmed. So they aren't a fair sample of all its sites, and probably favour that atom over a guest. A guest starts from that atom's band. The potential also relaxed three bowed paths for it, and r²SCAN ran the lowest that went another way, if that was about as low. Other neighbours' hops, and the vacancy's way back round the guest, weren't tried.", "definitions": "The substitution energy is that of exchanging a host atom for the guest, with both elements as reservoirs. It and the binding count from any lower state to which the host relaxed once its atom was put back (host_settled_by_eV). A vacancy's formation energy is against its own element too. The binding is positive where the guest makes the vacancy cheaper to form. The barrier is the path's top over its start. The activation over the host's own atom is the guest's barrier, less that atom's on the same hop and less the binding. An element's reference is its crystal, relaxed in each functional: hexagonal close-packed Be; face-centred cubic Ir; body-centred cubic Ta. A rate is (kT/h) exp(−barrier/kT), with that prefactor assumed, for a guest that is already at the start. It ignores the hop back, and so is no rate of diffusion. Neighbours lie within 0.45 Å of the sum of the two covalent radii. Charges and volumes are Bader's, and are null where the program warned of unstable basins at or beside the guest, and for Be, whose charges proved erratic. Moments are Hirshfeld's, and in a host that is otherwise no magnet a small one on the cell alone may be an artefact. atoms_near lists those within 3.6 Å of the guest, by their x, y and z from it in Å. band is at the one k-point, and gives each image's distance of the guest from its start in Å, and its energy in eV. Of the other bands, an unfinished one was usually stopped as too high, so its top is no saddle, and one to no well ends under 0.05 eV below its top. band's_warnings are the program's own codes. estimated_change_at_a_relaxed_volume_eV comes from the pressures and the bulk modulus, and isn't included in any value.", "lab_check": "This missed its check. In 14 cases in glasses of metals alone, changes between guests in the main method's mean activation over the host's own atom were set against those in measured activation energies of diffusion (Hahn et al., 1987; Dörner and Mehrer, 1991; Sharma et al., 1994; Faupel et al., 2003). They were off by a mean of 0.28 eV, or 99% of their measured size, and 3 of the 6 over 0.3 eV had the right sign. No barrier, binding, substitution energy or vacancy's energy was checked by itself.", "known_errors": "Sites differ, and one guest's barriers in one host scatter by a median 60% of their mean. A missed path leaves a barrier too high. Twice as many bowed paths from another seed moved 48 barriers by a mean of 0.000 eV (0.0% of their mean size). Going from the one k-point to the mesh moved 1309 barriers of voids and vacancies by a mean of 0.05 eV (5% of their mean size), and a 3×3×3 mesh then moved 16 voids' barriers by a mean of 0.02 eV (1% of their mean size). VASP's r²SCAN, on the same structures, differed from 23 barriers by a mean of 0.005 eV (0.5% of their mean size). The test of a top's order left 13 voids' barriers unchanged, 12 of them in metallic glasses. Three more, in trial cells of nitrides, gave no comparison, as the repeat found a lower start. No larger cell was tried.", "the_host": {"cells": "3 periodic cells with no surface, chosen from four or five for a low energy and no strong Bragg peak, though so small a cell can be partly ordered or demixed. Learned potentials quenched them from the melt (NEP89, under 1 GPa, at about 40 and 100 K/ps; PET-MAD-S 1.6 at about 70 K/ps). The learned PET-MAD-S 1.6 annealed each briefly and kept whichever of 630 or more local disturbances, swaps of unlike atoms among them, lowered it, and r²SCAN relaxed it to about zero stress. Such a glass can still settle further, and a deposited film can be more porous, less pure or crystalline.", "atoms_in_a_cell": {"Ir": 45, "Ta": 55}, "in_r²SCAN_without_spin": {"density_g_cm3": 18.39, "one_cell's_rough_bulk_modulus_GPa": 260, "states_at_the_Fermi_level_per_eV_and_atom": 0.63, "mean_Bader_charges_e": {"Ir": -1.43, "Ta": 1.17}}}, "over_the_hops": {"on_Ir_sites": {"substitution_energy_eV": {"count": 2, "mean": {"r²SCAN": 0.79, "PBEsol": 0.71, "RPBE": 0.71}, "r²SCAN's_range": [0.75, 0.82], "r²SCAN's_standard_error": 0.03, "methods'_agreement_beyond_0.05_eV": {"on_each_member's_sign": {"agree": 2, "disagree": 0}, "on_each_pair's_order": {"agree": 1, "disagree": 0}}}, "binding_to_the_vacancy_eV": {"count": 2, "mean": {"r²SCAN": -0.12, "PBEsol": -0.1, "RPBE": -0.1}, "r²SCAN's_range": [-0.18, -0.05], "r²SCAN's_standard_error": 0.07, "methods'_agreement_beyond_0.05_eV": {"on_each_member's_sign": {"agree": 1, "disagree": 0, "too_close_to_tell": 1}, "on_each_pair's_order": {"agree": 1, "disagree": 0}}}, "barrier_eV": {"count": 2, "mean": {"r²SCAN": 1.3, "PBEsol": 1.36, "RPBE": 1.22}, "r²SCAN's_range": [1.01, 1.59], "r²SCAN's_standard_error": 0.29, "methods'_agreement_beyond_0.05_eV": {"on_each_member's_sign": {"agree": 2, "disagree": 0}, "on_each_pair's_order": {"agree": 1, "disagree": 0}}}, "activation_over_the_host's_own_atom_eV": {"count": 2, "mean": {"r²SCAN": 0.35, "PBEsol": 0.32, "RPBE": 0.35}, "r²SCAN's_range": [0.25, 0.46], "r²SCAN's_standard_error": 0.1, "methods'_agreement_beyond_0.05_eV": {"on_each_member's_sign": {"agree": 2, "disagree": 0}, "on_each_pair's_order": {"agree": 1, "disagree": 0}}}}, "on_Ta_sites": {"substitution_energy_eV": {"count": 2, "mean": {"r²SCAN": 0.1, "PBEsol": 0.09, "RPBE": 0.08}, "r²SCAN's_range": [-0.26, 0.46], "r²SCAN's_standard_error": 0.36, "methods'_agreement_beyond_0.05_eV": {"on_each_member's_sign": {"agree": 2, "disagree": 0}, "on_each_pair's_order": {"agree": 1, "disagree": 0}}}, "binding_to_the_vacancy_eV": {"count": 2, "mean": {"r²SCAN": -0.9, "PBEsol": -0.87, "RPBE": -0.83}, "r²SCAN's_range": [-1.13, -0.67], "r²SCAN's_standard_error": 0.23, "methods'_agreement_beyond_0.05_eV": {"on_each_member's_sign": {"agree": 2, "disagree": 0}, "on_each_pair's_order": {"agree": 1, "disagree": 0}}}, "barrier_eV": {"count": 2, "mean": {"r²SCAN": 0.43, "PBEsol": 0.4, "RPBE": 0.44}, "r²SCAN's_range": [0.28, 0.58], "r²SCAN's_standard_error": 0.15, "methods'_agreement_beyond_0.05_eV": {"on_each_member's_sign": {"agree": 2, "disagree": 0}, "on_each_pair's_order": {"agree": 1, "disagree": 0}}}, "activation_over_the_host's_own_atom_eV": {"count": 2, "mean": {"r²SCAN": 0.78, "PBEsol": 0.82, "RPBE": 0.77}, "r²SCAN's_range": [0.45, 1.12], "r²SCAN's_standard_error": 0.33, "methods'_agreement_beyond_0.05_eV": {"on_each_member's_sign": {"agree": 2, "disagree": 0}, "on_each_pair's_order": {"agree": 1, "disagree": 0}}}}}, "hops": [{"hop": 1, "cell": 1, "between_sites_of": "Ta", "barrier_eV": {"r²SCAN": 0.28, "PBEsol": 0.26, "RPBE": 0.31}, "end_over_start_eV": {"r²SCAN": 0.09, "PBEsol": 0.12, "RPBE": 0.14}, "substitution_energy_eV": {"r²SCAN": -0.26, "PBEsol": -0.28, "RPBE": -0.26}, "binding_to_the_vacancy_eV": {"r²SCAN": -1.13, "PBEsol": -1.14, "RPBE": -1.03}, "activation_over_the_host's_own_atom_eV": {"r²SCAN": 1.12, "PBEsol": 1.19, "RPBE": 1.08}, "barrier_of_the_host's_own_atom_eV": {"r²SCAN": 0.3, "PBEsol": 0.21, "RPBE": 0.27}, "vacancy's_formation_energy_with_no_guest_eV": {"r²SCAN": 1.76, "PBEsol": 1.9, "RPBE": 1.63}, "log10_of_the_hop's_rate_per_s": {"100 °C": {"r²SCAN": 9.1, "PBEsol": 9.4, "RPBE": 8.7, "spread": 0.7}, "400 °C": {"r²SCAN": 11.0, "PBEsol": 11.2, "RPBE": 10.8, "spread": 0.4}}, "in_r²SCAN": {"with_no_vacancy": {"distance_from_the_site_Å": 0.2, "neighbours": {"Ir": {"count": 5, "shortest_Å": 2.38, "mean_Å": 2.57}, "Ta": {"count": 5, "shortest_Å": 2.63, "mean_Å": 2.77}}, "charge_e": null, "moment_μB": 0.0}, "at_the_start": {"neighbours": {"Ir": {"count": 5, "shortest_Å": 2.43, "mean_Å": 2.54}, "Ta": {"count": 3, "shortest_Å": 2.66, "mean_Å": 2.82}}, "charge_e": null, "moment_μB": 0.0, "atoms_near": "Ir -0.92 1.62 1.55; Ir -0.71 -0.99 2.20; Ir 0.61 1.68 -1.81; Ir 0.82 -2.22 -1.00; Ir 1.68 1.92 0.58; Ta 2.40 -0.03 -1.15; Ta 2.01 -0.17 2.02; Ta -1.89 -2.24 0.30; Ir -1.82 2.41 -1.06; Ta -3.17 0.39 0.24; Ta 1.08 -2.96 1.38"}, "at_the_top": {"neighbours": {"Ir": {"count": 3, "shortest_Å": 2.41, "mean_Å": 2.61}, "Ta": {"count": 3, "shortest_Å": 2.89, "mean_Å": 2.92}}, "charge_e": null, "moment_μB": 0.0, "atoms_near": "Ir 1.52 1.84 -0.29; Ir -0.93 2.49 0.43; Ir 1.61 -2.20 0.35; Ta -0.94 -2.09 1.76; Ir -2.61 -1.24 -0.26; Ta -2.26 0.51 1.75; Ta -0.62 -2.73 -1.03; Ir -0.17 2.06 -2.25; Ta 3.13 0.00 0.36; Ir -2.75 1.30 -1.19; Ir -1.16 -1.13 -2.95; Ir 0.04 1.75 3.04"}, "moving_most_across_the_top": "the guest", "at_the_end": {"neighbours": {"Ir": {"count": 6, "shortest_Å": 2.49, "mean_Å": 2.56}, "Ta": {"count": 2, "shortest_Å": 2.88, "mean_Å": 2.95}}, "charge_e": null, "moment_μB": 0.0}, "jump_Å": 2.57, "neighbours_left_behind": 7, "other_atoms_that_moved_over_1_Å": [], "band": [[0.0, 0.0], [0.4, 0.07], [0.9, 0.21], [1.3, 0.29], [1.8, 0.32], [2.2, 0.24], [2.6, 0.15]], "moved_with_spin": false, "rise_in_the_cell's_pressure_from_start_to_top_GPa": -0.21, "estimated_change_at_a_relaxed_volume_eV": {"barrier": -0.02}}}, {"hop": 2, "cell": 1, "between_sites_of": "Ta", "barrier_eV": {"r²SCAN": 0.58, "PBEsol": 0.54, "RPBE": 0.58}, "end_over_start_eV": {"r²SCAN": 0.36, "PBEsol": 0.41, "RPBE": 0.39}, "substitution_energy_eV": {"r²SCAN": 0.46, "PBEsol": 0.45, "RPBE": 0.43}, "binding_to_the_vacancy_eV": {"r²SCAN": -0.67, "PBEsol": -0.6, "RPBE": -0.62}, "activation_over_the_host's_own_atom_eV": {"r²SCAN": 0.45, "PBEsol": 0.46, "RPBE": 0.45}, "barrier_of_the_host's_own_atom_eV": {"r²SCAN": 0.8, "PBEsol": 0.68, "RPBE": 0.75}, "vacancy's_formation_energy_with_no_guest_eV": {"r²SCAN": 2.48, "PBEsol": 2.58, "RPBE": 2.29}, "log10_of_the_hop's_rate_per_s": {"100 °C": {"r²SCAN": 5.1, "PBEsol": 5.6, "RPBE": 5.1, "spread": 0.5}, "400 °C": {"r²SCAN": 8.8, "PBEsol": 9.1, "RPBE": 8.8, "spread": 0.3}}, "in_r²SCAN": {"with_no_vacancy": {"distance_from_the_site_Å": 0.4, "neighbours": {"Ir": {"count": 3, "shortest_Å": 2.48, "mean_Å": 2.51}, "Ta": {"count": 7, "shortest_Å": 2.53, "mean_Å": 2.74}}, "charge_e": null, "moment_μB": 0.0}, "at_the_start": {"neighbours": {"Ir": {"count": 3, "shortest_Å": 2.5, "mean_Å": 2.54}, "Ta": {"count": 7, "shortest_Å": 2.65, "mean_Å": 2.84}}, "charge_e": null, "moment_μB": 0.0, "atoms_near": "Ir -1.37 1.46 1.49; Ir -0.62 -1.25 2.12; Ir 1.82 -0.86 -1.65; Ta 1.69 -1.84 0.88; Ta 0.48 2.60 0.23; Ta 2.59 0.93 0.10; Ta -1.93 1.35 -1.47; Ta 1.21 0.70 2.54; Ta -2.94 -0.43 0.74; Ta 0.85 1.69 -2.44; Ir -0.67 -0.66 -3.02"}, "at_the_top": {"neighbours": {"Ir": {"count": 2, "shortest_Å": 2.51, "mean_Å": 2.59}, "Ta": {"count": 3, "shortest_Å": 2.77, "mean_Å": 2.9}}, "charge_e": null, "moment_μB": 0.0, "atoms_near": "Ir -0.15 1.08 -2.26; Ir 2.26 1.16 -0.84; Ta 2.28 0.03 1.57; Ir 1.58 -2.31 0.37; Ir 0.00 0.46 2.84; Ta -2.62 0.29 -1.27; Ta 1.91 -1.15 -1.99; Ir -1.11 -1.48 -2.48; Ta -2.34 1.34 1.61; Ta -1.22 2.99 -0.61"}, "moving_most_across_the_top": "the guest", "at_the_end": {"neighbours": {"Ir": {"count": 4, "shortest_Å": 2.34, "mean_Å": 2.47}, "Ta": {"count": 3, "shortest_Å": 2.65, "mean_Å": 2.83}}, "charge_e": null, "moment_μB": 0.0}, "jump_Å": 2.93, "neighbours_left_behind": 8, "other_atoms_that_moved_over_1_Å": [], "band": [[0.0, 0.0], [0.3, 0.11], [1.2, 0.39], [2.0, 0.52], [2.7, 0.46], [3.0, 0.39], [2.9, 0.32]], "moved_with_spin": false, "rise_in_the_cell's_pressure_from_start_to_top_GPa": -0.23, "estimated_change_at_a_relaxed_volume_eV": {"barrier": -0.02}}}, {"hop": 3, "cell": 2, "between_sites_of": "Ir", "barrier_eV": {"r²SCAN": 1.59, "PBEsol": 1.69, "RPBE": 1.5}, "end_over_start_eV": {"r²SCAN": 0.01, "PBEsol": 0.27, "RPBE": 0.01}, "substitution_energy_eV": {"r²SCAN": 0.82, "PBEsol": 0.75, "RPBE": 0.74}, "binding_to_the_vacancy_eV": {"r²SCAN": -0.18, "PBEsol": -0.19, "RPBE": -0.14}, "activation_over_the_host's_own_atom_eV": {"r²SCAN": 0.46, "PBEsol": 0.43, "RPBE": 0.46}, "barrier_of_the_host's_own_atom_eV": {"r²SCAN": 1.31, "PBEsol": 1.44, "RPBE": 1.19}, "vacancy's_formation_energy_with_no_guest_eV": {"r²SCAN": 3.1, "PBEsol": 3.02, "RPBE": 2.92}, "log10_of_the_hop's_rate_per_s": {"100 °C": {"r²SCAN": -8.5, "PBEsol": -9.9, "RPBE": -7.4, "spread": 2.5}, "400 °C": {"r²SCAN": 1.3, "PBEsol": 0.5, "RPBE": 1.9, "spread": 1.4}}, "in_r²SCAN": {"with_no_vacancy": {"distance_from_the_site_Å": 0.2, "neighbours": {"Ir": {"count": 4, "shortest_Å": 2.46, "mean_Å": 2.63}, "Ta": {"count": 6, "shortest_Å": 2.72, "mean_Å": 2.8}}, "charge_e": null, "moment_μB": 0.0}, "at_the_start": {"neighbours": {"Ir": {"count": 4, "shortest_Å": 2.43, "mean_Å": 2.56}, "Ta": {"count": 6, "shortest_Å": 2.64, "mean_Å": 2.77}}, "charge_e": null, "moment_μB": 0.0, "atoms_near": "Ir 1.24 2.08 0.24; Ir -1.67 -1.89 0.06; Ir 0.25 -1.81 1.75; Ta 0.96 0.52 2.41; Ta -2.57 0.49 -0.42; Ta 2.59 -0.73 0.13; Ta -0.69 -0.77 -2.51; Ir -1.17 1.92 1.58; Ta 1.16 1.41 -2.29; Ir -1.06 2.48 -1.13; Ta 0.83 -2.76 -0.78; Ta -1.96 -0.28 2.80"}, "at_the_top": {"neighbours": {"Ta": {"count": 5, "shortest_Å": 2.38, "mean_Å": 2.48}}, "charge_e": null, "moment_μB": 0.0, "atoms_near": "Ta 0.03 -2.21 0.87; Ta -2.09 -0.04 -1.24; Ta 0.14 2.35 -0.72; Ta 1.75 -0.03 1.83; Ta 2.20 -0.51 -1.30; Ir -2.42 -1.04 1.56; Ta 0.05 -2.40 -1.98; Ta 0.06 0.59 -3.25; Ir 0.31 2.89 1.81; Ir -0.59 -1.02 3.37"}, "moving_most_across_the_top": "the guest", "at_the_end": {"neighbours": {"Ir": {"count": 1, "shortest_Å": 2.64, "mean_Å": 2.64}, "Ta": {"count": 9, "shortest_Å": 2.52, "mean_Å": 2.76}}, "charge_e": null, "moment_μB": 0.0}, "jump_Å": 3.13, "neighbours_left_behind": 6, "other_atoms_that_moved_over_1_Å": ["Ta 1.3"], "band": [[0.0, 0.0], [0.4, 0.24], [1.3, 1.06], [2.0, 1.59], [2.6, 1.33], [2.9, 0.95], [3.0, 0.62], [3.0, 0.4], [3.1, 0.28], [3.1, 0.18], [3.1, 0.11]], "moved_with_spin": false, "rise_in_the_cell's_pressure_from_start_to_top_GPa": 0.79, "estimated_change_at_a_relaxed_volume_eV": {"barrier": 0.06}}}, {"hop": 4, "cell": 3, "between_sites_of": "Ir", "barrier_eV": {"r²SCAN": 1.01, "PBEsol": 1.02, "RPBE": 0.95}, "end_over_start_eV": {"r²SCAN": 0.6, "PBEsol": 0.69, "RPBE": 0.59}, "substitution_energy_eV": {"r²SCAN": 0.75, "PBEsol": 0.67, "RPBE": 0.68}, "binding_to_the_vacancy_eV": {"r²SCAN": -0.05, "PBEsol": -0.02, "RPBE": -0.06}, "activation_over_the_host's_own_atom_eV": {"r²SCAN": 0.25, "PBEsol": 0.2, "RPBE": 0.24}, "barrier_of_the_host's_own_atom_eV": {"r²SCAN": 0.81, "PBEsol": 0.84, "RPBE": 0.77}, "vacancy's_formation_energy_with_no_guest_eV": {"r²SCAN": 2.31, "PBEsol": 2.32, "RPBE": 2.15}, "log10_of_the_hop's_rate_per_s": {"100 °C": {"r²SCAN": -0.8, "PBEsol": -0.9, "RPBE": 0.1, "spread": 1.0}, "400 °C": {"r²SCAN": 5.6, "PBEsol": 5.5, "RPBE": 6.1, "spread": 0.6}}, "in_r²SCAN": {"with_no_vacancy": {"distance_from_the_site_Å": 0.3, "neighbours": {"Ir": {"count": 3, "shortest_Å": 2.37, "mean_Å": 2.44}, "Ta": {"count": 6, "shortest_Å": 2.65, "mean_Å": 2.74}}, "charge_e": null, "moment_μB": 0.0}, "at_the_start": {"neighbours": {"Ir": {"count": 2, "shortest_Å": 2.34, "mean_Å": 2.36}, "Ta": {"count": 6, "shortest_Å": 2.55, "mean_Å": 2.73}}, "charge_e": null, "moment_μB": 0.0, "atoms_near": "Ir 0.33 -0.55 2.25; Ir -0.46 -1.18 -2.02; Ta -1.61 1.48 -1.31; Ta -0.50 2.00 1.60; Ta 0.07 -2.63 0.35; Ta 0.96 0.96 -2.44; Ta -2.59 0.19 1.25; Ta 2.30 1.06 1.45; Ta 0.63 3.37 -0.58"}, "at_the_top": {"neighbours": {"Ir": {"count": 1, "shortest_Å": 2.37, "mean_Å": 2.37}, "Ta": {"count": 5, "shortest_Å": 2.54, "mean_Å": 2.74}}, "charge_e": null, "moment_μB": 0.0, "atoms_near": "Ir -1.88 -0.34 -1.41; Ta 2.50 0.16 0.38; Ta -1.54 -1.78 1.07; Ta -0.42 1.85 -1.94; Ta 1.07 -1.35 2.36; Ta 0.83 1.84 2.13; Ir 2.00 0.81 -2.08; Ir 1.34 2.79 -0.25; Ir -1.15 0.33 3.00; Ta 1.71 -1.98 -2.22; Ta -1.06 -2.83 -1.91; Ta 0.86 -3.47 0.09"}, "moving_most_across_the_top": "the guest", "at_the_end": {"neighbours": {"Ir": {"count": 3, "shortest_Å": 2.28, "mean_Å": 2.51}, "Ta": {"count": 6, "shortest_Å": 2.54, "mean_Å": 2.69}}, "charge_e": null, "moment_μB": 0.0}, "jump_Å": 2.84, "neighbours_left_behind": 5, "other_atoms_that_moved_over_1_Å": [], "band": [[0.0, 0.0], [0.2, 0.1], [1.1, 0.6], [1.8, 1.0], [2.3, 0.84], [2.7, 0.67], [2.8, 0.6]], "moved_with_spin": false, "rise_in_the_cell's_pressure_from_start_to_top_GPa": 0.33, "estimated_change_at_a_relaxed_volume_eV": {"barrier": 0.02}}}], "run_times": ["r²SCAN relaxations and elastic bands in our DFT code, for a hop into a vacancy, 3 runs (99 atoms): 33 to 50 s each on one H200.", "searches for lower electronic states, and single points in r²SCAN, PBEsol and RPBE, in our DFT code, 6 runs (99 to 100 atoms): 58 to 162 s each on one H200.", "a search for paths on the learned potential PET-MAD-S 1.6, 4 runs (99 atoms): 333 to 851 s each on 4 vCPUs (AMD EPYC, Intel Xeon).", "r²SCAN relaxations and elastic bands in our DFT code, for a hop into a vacancy, 5 runs (99 atoms): 38 to 97 s each on one H100.", "searches for lower electronic states, and single points in r²SCAN, PBEsol and RPBE, in our DFT code, 9 runs (99 to 100 atoms): 60 to 169 s each on one H100.", "r²SCAN relaxations in our DFT code, of a guest on the host's site, 4 runs (100 atoms): 327 to 636 s each on 8 vCPUs (AMD EPYC 9755).", "r²SCAN relaxation of an element's crystal in our DFT code, 3 runs (1 to 2 atoms): 8 to 21 s each on 8 vCPUs (AMD EPYC, AMD EPYC 9755).", "PBEsol relaxation of an element's crystal in our DFT code, 3 runs (1 to 2 atoms): 7 to 16 s each on 8 vCPUs (AMD EPYC, AMD EPYC 9755).", "RPBE relaxation of an element's crystal in our DFT code, 3 runs (1 to 2 atoms): 7 to 20 s each on 8 vCPUs (AMD EPYC, AMD EPYC 9755)."]}